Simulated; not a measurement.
{"formula": "Mo3Fe3N", "space_group": "Fd-3m", "property": "plasma frequency and Fermi velocity", "method": {"name": "r²SCAN", "program": "The DFT code and BoltzTraP2 26.3.1", "known_error": "In our tests on 28 metals, its plasma frequencies missed the measured ones by 13% in the median and were mostly too high, most of all in the magnets Fe and FeSn, at 1.7 and 2.6 times the measured."}, "notes": ["BoltzTraP2 interpolated the bands from 165 irreducible k-points. The sums over the Fermi surface are at 300 K, without spin–orbit coupling. The plasma frequency is Drude's, unscreened. All electrons are taken to have one mean free path λ, which isn't calculated. Correlations that make electrons heavier are left out.", "These are the figures of the magnetic order that is given, and can change much with that order.", "The remaining notes are on the crystal's structure and ground state.", "r²SCAN can give a metal moments that are too large, or that the real one lacks, and can choose the wrong order.", "r²SCAN puts the magnetic metals Cr, Fe and Co too low in energy beside many of their compounds, so this crystal's energy above the hull may be too high."], "structure": {"origin_choice": 2, "cell": {"a": 11.154}, "sites": [["Mo", "48f", 0.4318, 0.125, 0.125], ["Fe", "16c", 0, 0, 0], ["Fe", "32e", 0.2069, 0.2069, 0.2069], ["N", "16d", 0.5, 0.5, 0.5]], "relaxed_in": "r²SCAN", "starting_structure": "a calculated one from the Materials Project"}, "values": {"plasma_frequency_eV": 2.23, "rms_fermi_velocity_1e5_m_per_s": 1.72, "resistivity_times_mean_free_path_1e-16_ohm_m2": 19.3, "spin_polarisation_of_current_percent": -33}, "ground_state": {"method": "r²SCAN", "program": "dft", "energy_above_hull_meV_per_atom": 26, "magnetic_order": "ferromagnetic"}, "notes_on_the_results": {"notes": ["The mean plasma frequency is 1.29 eV for the majority spin and 1.81 eV for the minority spin, which add in squares. In these sums the two spins have 0.38 and 0.41 states per eV and atom, with root-mean-square velocities of 1.44 and 1.94 × 10⁵ m/s. With one relaxation time, the current's spin polarisation is 33%, in favour of the minority spin."]}, "run_times": {"this_property": ["r²SCAN single point with band energies, 10 runs (28 atoms, 7×7×7 k-mesh, spin-polarised): from 28 s (bands at 16 k-points) to 85 s (bands at 160 k-points) on 16 vCPUs (AMD EPYC), summing to 11 min.", "BoltzTraP2, band interpolation and Boltzmann transport, 4 runs (28 atoms): from 7 s (25 bands, 16 irreducible k-points) to 8 s (24 bands, 165 irreducible k-points) on 4 vCPUs (AMD EPYC), summing to 30 s.", "Together these used 2.9 vCPU-hours."]}}